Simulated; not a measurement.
{"formula": "Mn2O(BO3)", "space_group": "P2_1/c", "property": "dielectric response", "method": {"name": "r²SCAN+U (U = 1.7 eV on Mn) finite displacements for the vibrations and the Born charges, by forces and Berry phases, and HSE06 perturbation theory for the electronic permittivity, at 0 K, in its magnetic order", "program": "dft", "known_error": "In our tests of this method on magnetic insulators in which HSE06 gave a value, most of them with a U, the electronic permittivity was typically 5% from the measured one (12 crystals, whose mean errors reached 10%), and the static one typically 7% (15, many measured at room temperature, whose mean errors reached 21%)."}, "notes": ["Perturbation theory here doesn't take r²SCAN with spin, so the electronic permittivity is HSE06's, on the same structure.", "The indices and the reflectance, at normal incidence, hold well below the gap and above the vibrations, and the polarisability is by Clausius and Mossotti's relation. A single permittivity is a mean over directions, and the single index and the reflectance follow from the mean electronic permittivity. The principal indices are listed lowest first, and the birefringence is their spread.", "Tensors have x along a and y in the plane of a and b, and a Born tensor is that of the atom at its site's listed position, with a row for each direction of the field. An element's sites are numbered in the structure's order.", "The listed frequencies are harmonic, at Γ and transverse, with each degenerate set given once. Stability away from Γ wasn't calculated.", "The remaining notes are on the crystal's structure and ground state.", "In our tests on oxides, the gap in r²SCAN with a U missed measured ones by 0.5 eV on average, and was about as often too wide as too narrow.", "r²SCAN+U can choose the wrong magnetic order, or give one to a crystal that really has none."], "caution": "Some of these results are doubtful; see the notes after them.", "values": {"static_permittivity": 10.8, "electronic_permittivity": 4.07, "ionic_permittivity": 6.74, "refractive_index": 2.02, "principal_refractive_indices": [1.909, 2.039, 2.099], "birefringence": 0.19, "reflectance_below_the_gap": 0.114, "electronic_polarisability_Å3_per_formula_unit": 8.71, "static_permittivity_tensor": [[10.9, 0, 0.2], [0, 10.1, 0], [0.2, 0, 11.5]], "electronic_permittivity_tensor": [[3.65, 0, -0.09], [0, 4.16, 0], [-0.09, 0, 4.39]], "born_charges_e": [{"site": "Mn1", "mean": 2.52, "tensor": [[2.47, 0.11, -0.03], [0.04, 2.66, 0.21], [0.16, 0.51, 2.44]]}, {"site": "Mn2", "mean": 2.78, "tensor": [[3.06, 0.24, -0.06], [0.54, 3.07, 0.38], [-0.06, 0.5, 2.21]]}, {"site": "B", "mean": 2.28, "tensor": [[0.63, 0.56, -0.31], [0.37, 2.91, -0.8], [-0.11, -0.1, 3.3]]}, {"site": "O1", "mean": -1.63, "tensor": [[-1.83, -0.12, 0.06], [-0.31, -1.95, -0.04], [0.07, 0.01, -1.1]]}, {"site": "O2", "mean": -2.01, "tensor": [[-1.6, -0.33, 0.31], [-0.37, -2.09, 1.17], [-0.03, 0.36, -2.33]]}, {"site": "O3", "mean": -2.03, "tensor": [[-1.59, -0.45, 0.07], [-0.25, -2.82, 0.26], [-0.05, 0.18, -1.67]]}, {"site": "O4", "mean": -1.92, "tensor": [[-1.14, 0.14, -0.05], [0.12, -1.79, -0.19], [0.02, -0.37, -2.84]]}], "infrared_active_frequencies_cm-1": [84, 91, 108, 121, 123, 171, 172, 186, 203, 212, 214, 231, 233, 244, 264, 284, 295, 335, 336, 344, 346, 370, 383, 529, 535, 557, 586, 611, 621, 631, 649, 701, 702, 948, 955, 1188, 1245, 1306, 1362], "permittivity_that_each_adds": [0.0, 0.06, 0.44, 0.09, 0.01, 0.03, 1.0, 1.07, 0.01, 0.01, 0.25, 0.03, 0.18, 0.14, 0.15, 0.06, 0.49, 0.66, 0.0, 0.27, 0.18, 0.16, 0.25, 0.18, 0.25, 0.1, 0.06, 0.01, 0.0, 0.01, 0.02, 0.0, 0.09, 0.01, 0.0, 0.26, 0.0, 0.2, 0.01], "other_optical_frequencies_cm-1": [104, 106, 116, 126, 145, 152, 153, 163, 189, 208, 208, 223, 248, 257, 265, 275, 289, 299, 308, 316, 343, 353, 359, 361, 417, 429, 456, 456, 571, 573, 615, 623, 635, 645, 702, 702, 948, 958, 1186, 1270, 1331, 1355], "highest_polar_longitudinal_frequency_cm-1": 1406}, "structure": {"cell": {"a": 3.262, "b": 9.521, "c": 9.802, "beta": 108.5}, "sites": [["Mn", "4e", 0.1038, 0.0975, 0.3256], ["Mn", "4e", 0.28, 0.616, 0.5601], ["B", "4e", 0.44, 0.1713, 0.6354], ["O", "4e", 0.1053, 0.5115, 0.3869], ["O", "4e", 0.3673, 0.2458, 0.5082], ["O", "4e", 0.3549, 0.0322, 0.6287], ["O", "4e", 0.408, 0.7389, 0.7324]], "relaxed_in": "r²SCAN+U (U = 1.7 eV on Mn)", "starting_structure": "a calculated one from the Materials Project"}, "ground_state": {"method": "r²SCAN+U", "program": "dft", "energy_above_hull_meV_per_atom": 0, "magnetic_order": "antiferromagnetic"}, "notes_on_the_results": {"notes": ["Of the 6.74 that the ions add to the mean permittivity, 1.07 comes from the vibration at 186 cm⁻¹ (kinetic energy 54% O and 42% Mn), 1.00 from that at 172 cm⁻¹ (54% O and 39% Mn) and 0.66 from that at 335 cm⁻¹ (65% O and 26% Mn). The lowest vibration that adds 0.1 or more is at 108 cm⁻¹ (68% Mn and 32% O), and adds 0.44. The polar vibrations' mean frequency, weighted by what each adds and taken over inverse squares, is 214 cm⁻¹.", "The lowest optical vibration's kinetic energy is 71% Mn and 28% O, and the highest one's 70% B and 30% O.", "Where the gap without exact exchange is narrow or closed, as it is here, HSE06's electronic permittivity can be far off.", "The structure's symmetry forbids piezoelectricity.", "For comparison, the crystal was relaxed again and calculated wholly in PBEsol, with a U of 3.9 eV on Mn. Its volume there is 0.3% larger. That gives a mean electronic permittivity of 5.05 and a static one of 12.1, with the lowest vibration at 81 cm⁻¹. That relaxation, and any run in PBEsol with phonons or Berry phases, count in this record's times, but not in its values."]}, "run_times": {"this_property": ["r²SCAN+U finite-difference Γ-point phonons with their ground state (28 atoms, 90 k-points, spin-polarised): 67 min on 16 vCPUs (AMD EPYC).", "r²SCAN+U single point with Berry-phase polarisation, 43 runs (28 atoms, 192 k-points, spin-polarised): 4.4 to 8.7 min each on 16 vCPUs (AMD EPYC), summing to 4.1 h.", "HSE06 single point (28 atoms, 32 k-points, spin-polarised): 6.5 min on 16 vCPUs (AMD EPYC).", "HSE06 DFPT permittivity and Born charges with their ground state (28 atoms, 32 k-points, spin-polarised): 48 min on 32 vCPUs (AMD EPYC).", "PBEsol+U single point, 2 runs (28 atoms, 32 k-points, spin-polarised): 36 to 42 s each on 4 vCPUs (AMD EPYC).", "PBEsol+U single point (28 atoms, 144 k-points, spin-polarised): 45 s on 16 vCPUs (AMD EPYC).", "PBEsol+U search for the lowest filling of the orbitals (28 atoms, 12 k-points, spin-polarised, light settings): 26 s on 4 vCPUs (AMD EPYC).", "PBEsol+U relaxation (28 atoms, 32 k-points, spin-polarised, 6 steps): 27 s on 16 vCPUs (AMD EPYC).", "PBEsol+U single point with band energies, 2 runs (28 atoms, 144 k-points, spin-polarised): 41 s (bands at 7 k-points) and 70 s (bands at 105 k-points) on 16 vCPUs (AMD EPYC).", "PBEsol+U DFPT Γ-point phonons, permittivity and Born charges with their ground state (28 atoms, 90 k-points, 360-point k-mesh for the field's response in a reduced basis, spin-polarised): 71 min on 32 vCPUs (AMD EPYC).", "Together these used 149 vCPU-hours."]}}